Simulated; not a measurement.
{"formula": "Ti2NbFe3", "space_group": "P4/mmm", "property": "electric field gradients and quadrupole couplings", "method": {"name": "r²SCAN", "program": "dft", "known_error": "In our tests on 74 crystals, none a known magnet or with a U, 83 quadrupole couplings lay typically 10% from the measured ones, but small ones can be far off, and in four salts with nearly degenerate d orbitals Fe's Mössbauer splittings were mostly 1.6 to 3 times too large."}, "notes": ["The gradients are for atoms at rest. Vzz is the tensor's principal value of largest size. A coupling is the size of eQVzz/h, for the isotope's tabulated quadrupole moment Q (Stone, IAEA, INDC(NDS)-0833, 2021). A site's number counts its element's sites in the structure's order.", "The gradients are those of the magnetic state, whose order, uneven filling of the orbitals or slight distortion can give a site a gradient or an asymmetry that the structure's symmetry forbids. Where it makes a site's atoms differ, the largest is given. An NQR line leaves out the hyperfine field of that order, which would split it.", "The remaining notes are on the crystal's structure and ground state.", "r²SCAN puts the magnetic metals Cr, Fe and Co too low in energy beside many of their compounds, so one that has been made can seem unstable, most of all where that element is among its competing phases.", "r²SCAN can give a metal moments that are too large, or that the real one lacks, and can choose the wrong order."], "structure": {"cell": {"a": 3.028, "c": 9.095}, "sites": [["Ti", "2g", 0, 0, 0.3367], ["Nb", "1a", 0, 0, 0], ["Fe", "1d", 0.5, 0.5, 0.5], ["Fe", "2h", 0.5, 0.5, 0.1699]], "relaxed_in": "r²SCAN", "starting_structure": "a calculated one from the Alexandria database"}, "values": {"sites": {"Ti": {"Vzz_1e21_V_per_m2": -0.16, "asymmetry": 0.0, "isotope": "49Ti", "quadrupole_coupling_size_MHz": 0.971, "highest_NQR_line_MHz": 0.208}, "Nb": {"Vzz_1e21_V_per_m2": 0.56, "asymmetry": 0.0, "Vzz_axis": "along c", "isotope": "93Nb", "quadrupole_coupling_size_MHz": 4.34, "highest_NQR_line_MHz": 0.724}, "Fe1": {"Vzz_1e21_V_per_m2": 0.0}, "Fe2": {"Vzz_1e21_V_per_m2": 0.05, "asymmetry": 0.0}}}, "ground_state": {"method": "r²SCAN", "program": "dft", "energy_above_hull_meV_per_atom": 71, "magnetic_order": "ferrimagnetic"}, "notes_on_the_results": {"notes": ["By Löwdin's projections, Nb's d orbitals hold 4.44 electrons, and dxy + dx²−y² − (dxz + dyz)/2 − dz² is +0.02, with z along the axis of Vzz. These counts move charge from anions to cations, so they compare only between sites with like neighbours, and to about 0.03 electron. A positive imbalance makes Vzz more positive, but uneven p orbitals, which aren't counted, often outweigh it.", "At Fe1, Vzz is under 0.005 in size, and is counted as zero.", "At Ti and Fe2, a coarser mesh of k-points may change the gradient by up to a quarter, or by 0.04 × 10²¹ V/m² where it is small."]}, "run_times": {"this_property": ["r²SCAN single point with electric field gradients, 2 runs (6 atoms, spin-polarised): 72 s (2,250 k-points) and 2.0 min (4,704 k-points) on 16 vCPUs (Intel Xeon).", "r²SCAN single point (6 atoms, 1,024 k-points, spin-polarised): 1.8 min on 4 vCPUs (Intel Xeon).", "Together these used 58 vCPU-minutes."]}}